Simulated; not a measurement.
{"formula": "Ge2SiAs3", "space_group": "C2/m", "property": "point defect", "of": {"defect": "Si vacancy"}, "method": {"name": "r²SCAN+rVV10 supercell at one k-point, searched from several starting structures in PBEsol, corrected for its size, and set against HSE06's band edges", "program": "VASP 6.6.1, with our DFT code for the band edges and the permittivity, and pydefect 0.10.1 for the correction"}, "notes": ["Charges from +2 to −2 were calculated, in a supercell of 48 atoms whose images lie 9.8 Å apart. There, at one mean-value k-point, away from Γ, VASP relaxed 17 defect structures with PBEsol, and then, with r²SCAN+rVV10, the best at each charge that the defect held. A relaxation stops, often at its first step in the second functional, once it is predicted to gain under 4 meV more in the first or 8 meV in the second, and that gain is counted. One that runs out of steps may have up to 50 meV left. The size correction (after Kumagai and Oba) uses a static permittivity of 10.0 to 13.4 by axis.", "Two or more of the vacancy's holes can bond the anions around it in many ways, and the search began from few of those. In our tests on cations' vacancies a wider one lowered some states by over 1 eV, and changed the stable charges of 25 of 38, mostly by adding a positive one low in the gap. So at the charges that hold that many holes the energy may be too high, and a stable charge or a level may be missing or wrong."], "caution": "Some of these results are doubtful; see the notes after them.", "values": {"host_band_gap_eV": 1.1, "stable_charges": [0, -1, -2], "further_charges_may_be_stable": true, "transition_levels": [{"charges": "0/-1", "above_valence_band_eV": 0.56, "below_conduction_band_eV": 0.54}, {"charges": "-1/-2", "above_valence_band_eV": 0.84, "below_conduction_band_eV": 0.26}], "formation_energy_with_fermi_level_at_valence_band_top_eV": {"0": 1.41, "-1": 1.97, "-2": 2.81}, "formation_energy_with_fermi_level_in_mid_gap_eV": 1.41, "growth_for_these_energies": {"favours_the_defect": "most", "chemical_potentials_from_elements_at_0_K_eV": {"Si": -0.15}, "in_equilibrium_with": ["solid GeAs from the Materials Project", "solid GeSi₂As₃ from OQMD", "solid SiAs₂ from the Materials Project"]}, "opposite_growth": {"chemical_potentials_from_elements_at_0_K_eV": {"Si": -0.12}, "in_equilibrium_with": ["elemental Ge", "solid GeAs from the Materials Project", "solid GeSi₂As₃ from OQMD"], "adds_to_formation_energy_eV": 0.03}, "unpaired_electrons": {"0": 0, "-1": 1, "-2": 0}, "capture_of_a_carrier": {"charge_before": -1, "captures": "hole", "zero_phonon_line_eV": 0.56, "relaxation_energy_eV": 0.19, "mean_phonon_energy_meV": 20, "huang_rhys_factor": 9.8, "classical_barrier_to_nonradiative_capture_eV": 0.17, "emission_peak_if_radiative_eV": 0.37, "emission_width_at_300_K_eV": 0.24}}, "structure": {"cell": {"a": 16.115, "b": 3.741, "c": 9.607, "beta": 104.11}, "sites": [["Ge", "4i", 0.0685, 0, 0.0895], ["Ge", "4i", 0.2598, 0, 0.7049], ["Si", "4i", 0.371, 0, 0.5799], ["As", "4i", 0.0385, 0, 0.3313], ["As", "4i", 0.3406, 0, 0.3256], ["As", "4i", 0.3428, 0, 0.9547]], "relaxed_in": "r²SCAN+rVV10", "starting_structure": "a calculated one, made by putting other elements into a structure from the Materials Project or the Crystallography Open Database and relaxing it with the learned potential PET-OMat"}, "ground_state": {"method": "r²SCAN+rVV10", "program": "our DFT code", "energy_above_hull_meV_per_atom": 4, "magnetic_order": "none"}, "notes_on_the_results": {"notes": ["Aligned by the mean electrostatic potential, HSE06's valence-band top lies 0.11 eV below r²SCAN+rVV10's, and its conduction-band bottom 0.22 eV above r²SCAN+rVV10's, whose gap is 0.77 eV with the supercell's settings. Unless it is said below, a deep level stays put while those edges move, so its depth changes by that edge's shift.", "At a charge of 0, one As atom nearby moves 2.3 Å, into the empty site, and then has 2 As at 2.47 Å and 1 Ge at 2.48 Å, and 6 atoms have between them formed 2 As–As bonds of 2.47 Å, 1 As–Ge bond of 2.48 Å and 1 Ge–Ge bond of 2.85 Å. At a charge of −1, with one unpaired electron and 56% of the atoms' spin on two Ge and one As, one As atom nearby moves 2.1 Å, into the empty site, and then has 1 Ge at 2.49 Å and 2 As at 2.49 to 2.52 Å. At a charge of −2, one As atom nearby moves 1.8 Å, into the empty site, and then has 3 Ge at 2.51 to 2.88 Å and 2 As at 2.59 to 2.72 Å.", "These energies put the crystal 4 meV per atom above its competing phases of other formulas, which is within the functional's error, so it is taken as level with them, which narrows the chemical potentials' range or fixes them.", "At a charge of −1 the defect can capture a hole from the valence-band top, which frees 0.56 eV. The atoms then move, by 4.2 amu^½ Å in mass-weighted distance, and give 0.19 eV to phonons, so the emission peaks at 0.37 eV. By the forces that set off that motion, the phonons' mean energy is 20 meV, and so the Huang–Rhys factor is 9.8. That makes the band 0.15 eV wide at half its height in the cold, and 0.24 eV at 300 K. The two states' parabolas cross 0.17 eV up, which is the classical barrier to capture without light. Any error in HSE06's gap passes into these energies. Stiff modes rule the phonons' mean energy, so the Huang–Rhys factor is a lower bound. In our tests in GaN, this method's emission peaks were 0.15 to 0.9 eV too low.", "That near the conduction-band bottom, and at so high a charge, (−1/−2) may not lie in the gap at all, given the error of the correction for the cell's size.", "With the Fermi level at the valence-band top, the formation energy is 2.76 eV at a charge of +2. By these runs that charge is never stable, and in a larger cell the defect may not keep it.", "At a charge of 0, −1 and −2 it has in effect become As on Si's site beside a vacancy of As. No barrier to that change was calculated, so a plain vacancy may persist, with other levels. Only the nearest neighbours are listed, so longer bonds may be left out.", "The remaining notes are on the crystal's structure and ground state.", "At its size, the gap in r²SCAN+rVV10 is typically 20 to 40% too narrow, by our tests, and can be under half the real one."], "on_the_method": {"known_error": "This sort of defect wasn't checked systematically, but donors' levels deeper than 0.1 eV were 0.4 eV from measured ones on average, and anion vacancies' 0.6 eV; formation energies were 0.5 eV off for Schottky and Frenkel pairs, nearly all in halides, and a like calculation of neutral oxygen vacancies was 0.8 eV off."}}, "run_times": {"this_property": ["Our DFT code, r²SCAN single point, 2 runs (12 atoms): 9 s (36 k-points) and 20 s (144 k-points) on 4 vCPUs (AMD EPYC).", "Our DFT code, r²SCAN single point with band energies (12 atoms, 96 k-points, bands at 140 k-points): 13 s on 16 vCPUs (AMD EPYC).", "Our DFT code, r²SCAN single point with band energies, 2 runs (12 atoms, 96 k-points): 17 s (bands at 14 k-points) and 18 s (bands at 15 k-points) on 4 vCPUs (AMD EPYC).", "Our DFT code, HSE06 single point with band energies (12 atoms, 60 k-points, bands at 6 k-points): 4.5 min on 16 vCPUs (Intel Xeon).", "Our DFT code, r²SCAN single point with band energies (12 atoms, 81 k-points, bands at 4 k-points): 16 s on 4 vCPUs (Intel Xeon).", "Our DFT code, r²SCAN DFPT Γ-point phonons, permittivity and Born charges with their ground state (12 atoms, 96 k-points, 432-point k-mesh for the density and further k-points of its own for the field's response): 5.2 min on 16 vCPUs (Intel Xeon).", "pydefect, finite-size charge corrections, 17 runs: 1 to 3 s each on 4 vCPUs (AMD EPYC), summing to 46 s.", "Its runs, timed or not, include those on the perfect crystal, and any on an element, but not those behind its hull of competing phases."]}}